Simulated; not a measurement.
{"formula": "CsCdAsSe3", "space_group": "P2_1/c", "property": "spin–orbit splittings at the band edges", "method": {"name": "r²SCAN with spin–orbit coupling", "program": "dft", "known_error": "In our tests on 11 semiconductors with no atom heavier than tellurium, r²SCAN's split-off energies were typically 5% under the measured ones (in Carrier and Wei, arXiv:cond-mat/0403409), while its gaps are usually too narrow, and its spin splittings have had only one test against measurement (Sakano et al., arXiv:1205.3005)."}, "notes": ["The bands, and so the gap, were made self-consistent with spin–orbit coupling, with no atom moved.", "The crystal has an inversion, which with time reversal keeps every level twofold, so no band's spins are split.", "Coordinates of k are in the reciprocal axes of the conventional cell.", "The remaining notes are on the crystal's structure and ground state.", "The gap in r²SCAN+rVV10 is typically 20 to 30% too narrow, by our tests."], "values": {"r²SCAN_gap_without_the_coupling_eV": 2.36, "r²SCAN_gap_with_the_coupling_eV": 2.29, "valence_top_at": "Γ", "conduction_bottom_at": "near k = (0.04, 0, 0.06)", "valence_spin_splitting_meV": 0, "valence_spin_splitting_coefficient_α_eV_Å": 0, "conduction_spin_splitting_meV": 0, "conduction_spin_splitting_coefficient_α_eV_Å": 0}, "structure": {"cell": {"a": 10.377, "b": 6.886, "c": 14.674, "beta": 132.18}, "sites": [["Cs", "4e", 0.1169, 0.207, 0.1818], ["Cd", "4e", 0.4818, 0.1714, 0.1425], ["As", "4e", 0.4027, 0.6441, 0.0321], ["Se", "4e", 0.2085, 0.1148, 0.4719], ["Se", "4e", 0.2535, 0.6848, 0.3446], ["Se", "4e", 0.3387, 0.6533, 0.6341]], "relaxed_in": "r²SCAN+rVV10", "starting_structure": "a measured one from the Crystallography Open Database"}, "ground_state": {"method": "r²SCAN+rVV10", "program": "dft", "energy_above_hull_meV_per_atom": 0, "magnetic_order": "none"}, "notes_on_the_results": {"notes": ["Without the coupling, neither edge is a threefold level that lies clear of the other bands, so no split-off energy is given."]}, "run_times": {"this_property": ["r²SCAN single point (24 atoms, 18 k-points): 27 s on 4 vCPUs (AMD EPYC).", "r²SCAN single point (24 atoms, 54 k-points): 19 s on 16 vCPUs (AMD EPYC).", "r²SCAN single point with band energies, 3 runs (24 atoms, 18 k-points): from 23 s (bands at 25 k-points) to 35 s (bands at 58 k-points) on 16 vCPUs (AMD EPYC), summing to 86 s.", "r²SCAN+SOC single point with band energies (24 atoms, 18 k-points, with a search for the band edges over many further k-points): 44 s on 16 vCPUs (AMD EPYC).", "Together these used 42 vCPU-minutes."]}}